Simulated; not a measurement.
{"formula": "SnIrO4", "space_group": "Cmmm", "property": "magnetic moments under pressure", "method": {"name": "r²SCAN, from cells of slightly less and more volume with the shape and atoms relaxed, at 0 K", "program": "The DFT code (and the DFT code for the ground state's spin–orbit coupling)", "known_error": "In our tests of r²SCAN on three strongly magnetic metals, the net moment's fall with pressure was within 12% of the measured one in two of them, but three times too small in YFe₂, and in 29 crystals whose d ln m/d ln V was 1 or more, another meta-GGA found no magnetic order in half, and typically differed by a factor of two in the rest."}, "notes": ["The values leave out spin–orbit coupling.", "The remaining notes are on the crystal's structure and ground state.", "Without a U, r²SCAN can turn an insulating oxide or halide with moments into a metal.", "The magnetic orders were compared without spin–orbit coupling, which is strong on Ir, and can change which is lowest.", "r²SCAN can give a metal moments that are too large, or that the real one lacks, and can choose the wrong order."], "values": {"log_moment_slope_with_log_volume": null, "hydrostatic_bulk_modulus_GPa": 230}, "structure": {"cell": {"a": 6.565, "b": 6.562, "c": 3.196}, "sites": [["Sn", "2a", 0, 0, 0], ["Ir", "2c", 0.5, 0, 0.5], ["O", "4g", 0.3161, 0, 0], ["O", "4j", 0, 0.1966, 0.5]], "relaxed_in": "r²SCAN", "starting_structure": "a calculated one from the Open Quantum Materials Database"}, "ground_state": {"method": "r²SCAN", "program": "The DFT code, and the DFT code for spin–orbit coupling, in r²SCAN's locally collinear form", "energy_above_hull_meV_per_atom": 94, "magnetic_order": "antiferromagnetic"}, "notes_on_the_results": {"notes": ["With 2% less and more volume (steps of 0.02 in ln V), and the shape and atoms relaxed, in the same magnetic order, the pressure changes by +4.83 and −4.36 GPa, which is a bulk modulus of 230 GPa. Each 1% of volume changes a by 0.47%, b by 0.37% and c by 0.16%.", "The remaining notes are on the crystal's structure and ground state.", "Spin–orbit coupling takes the ground state's density of states at the Fermi level from 0.14 to 0.29 per eV per atom.", "The run with the coupling was started afresh, and also from larger moments. The starts ended within 0.1 meV per atom of each other, and the first is given.", "With spin–orbit coupling, Ir's spin density can point many ways within each atom, and r²SCAN has no unique form for that. The run with it takes the locally collinear form, which follows the spin's direction at each point. The gap and Ir's spin can depend strongly on that choice, and on the code. The projected form, which is the DFT code's default and takes only the spin along one axis, tends to give narrower gaps, and the multicollinear form wider ones. None is known to be the most accurate."]}, "run_times": {"this_property": ["r²SCAN relaxation in a fixed cell, 7 runs (12 atoms, 640 k-points, spin-polarised): from 16 s to 26 s (both of those: 3 steps) on 16 vCPUs (AMD EPYC), summing to 2.6 min."]}}